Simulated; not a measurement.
{"formula": "Gd2IrAl4Ge2", "space_group": "I4/mmm", "property": "magnetic ground state among collinear orders", "method": {"name": "r²SCAN", "program": "dft", "known_error": "On compounds whose moments are Gd's in our tests, it told rightly whether a magnet has a net moment or is an antiferromagnet in 74 of 88, and gave a net moment to 14 of the 68 antiferromagnets. Its competing phases and elements may have used any of our builds. Put on one zero, their energies agreed within 0.13 meV per atom in nine of ten, but about one magnetic run in fifty ended in another state."}, "notes": ["The moments are spins alone, and a site's is that within a sphere whose radius is about 0.4 of its atom's shortest bond.", "The values with spin–orbit coupling rest on a further run, with no atom moved and the spins started along c. All the others leave it out.", "r²SCAN can choose the wrong magnetic order in a metal."], "caution": "Some of these results are doubtful; see the notes after them.", "values": {"magnetic_order": "antiferromagnetic", "kind_of_order_is_decided_in_this_method": true, "net_moment_μB_per_formula_unit": 0.0, "site_moments_μB": {"Gd": [7.13, -7.13]}, "with_spin_orbit": {"sizes_of_spin_moments_μB": {"Gd": 7.1}}, "without_it_on_the_same_k_points": {"sizes_of_spin_moments_μB": {"Gd": 7.13}}, "list_of_orders": [{"order": "the ground state's order (spins opposed in half of the Gd–Gd pairs at 3.95 Å, all at 4.22 Å and all at 7.25 Å)", "energy_meV_per_magnetic_atom": -20}, {"order": "spins opposed in half of the Gd–Gd pairs at 3.95 Å, all at 4.22 Å and none at 7.25 Å", "energy_meV_per_magnetic_atom": -20}, {"order": "spins opposed in half of the Gd–Gd pairs at 3.95 Å, half at 4.22 Å and none at 7.25 Å", "energy_meV_per_magnetic_atom": -9.7}, {"order": "spins opposed in half of the Gd–Gd pairs at 3.95 Å, half at 4.22 Å and all at 7.25 Å", "energy_meV_per_magnetic_atom": -9.4}, {"order": "spins opposed in all of the Gd–Gd pairs at 3.95 Å, none at 4.22 Å and all at 7.25 Å", "energy_meV_per_magnetic_atom": -2.2}, {"order": "parallel spins", "energy_meV_per_magnetic_atom": 0}]}, "structure": {"cell": {"a": 4.219, "c": 19.659}, "sites": [["Gd", "4e", 0, 0, 0.1842], ["Ir", "2a", 0, 0, 0], ["Al", "8g", 0, 0.5, 0.0679], ["Ge", "4e", 0, 0, 0.3377]], "relaxed_in": "r²SCAN", "starting_structure": "a calculated one, made by putting other elements into a structure from the Materials Project or the Crystallography Open Database and relaxing it with the learned potential PET-OMat"}, "ground_state": {"method": "r²SCAN", "program": "dft", "energy_above_hull_meV_per_atom": 0}, "notes_on_the_results": {"notes": ["By their coarse meshes of k-points, the list's energies can be several meV off.", "Spins are opposed in half of the Gd–Gd pairs at 3.95 Å and in all at 4.22 Å.", "This is the lowest state found from eight collinear starts. The list's distances and energies, per Gd, are from rougher runs with fewer k-points, on the structure relaxed from parallel spins. With the two compared states relaxed and with the full k-points, this state lies 12.7 meV per Gd below parallel spins. The list leaves out further states, from −5.7 up."]}}